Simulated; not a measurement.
{"formula": "LiSb3O4Br2", "space_group": "Amm2", "property": "refractive index and optical absorption", "method": {"name": "r²SCAN by independent particles, moved to HSE06's gap, without excitons, local fields, phonons or spin–orbit coupling", "program": "dft", "known_error": "In our tests on 54 crystals with direct gaps over 1.2 eV, it missed the refractive index measured below the gap by 3% on average, while Abbe numbers were about a quarter too high, and absorption near the edge was often only half the measured."}, "notes": ["If p, d or f levels of Sb form a band edge, spin–orbit coupling mixes them, which can brighten a weak or forbidden transition, though not one that parity forbids, and can shrink the spread between polarisations.", "The onsets share the error of HSE06's gap. In our tests on 31 oxides and halides of Zn, Cd, Ga, In, Ge, Sn or Sb, HSE06's gap was nearly always narrower than the measured one, by 0.55 eV on average.", "Coordinates of k are in the reciprocal axes of the conventional cell.", "The remaining notes are on the crystal's structure and ground state.", "The gap in r²SCAN is typically 20 to 30% too narrow, by our tests."], "caution": "Some of these results are doubtful; see the notes after them.", "structure": {"cell": {"a": 5.343, "b": 5.354, "c": 12.328}, "sites": [["Li", "2a", 0, 0, 0], ["Sb", "2a", 0, 0, 0.3489], ["Sb", "2b", 0.5, 0, 0.5257], ["Sb", "2b", 0.5, 0, 0.8504], ["O", "8f", 0.2562, 0.243, 0.4358], ["Br", "2a", 0, 0, 0.6922], ["Br", "2b", 0.5, 0, 0.1808]], "relaxed_in": "r²SCAN", "starting_structure": "a calculated one, made by putting other elements into a structure from the Materials Project or the Crystallography Open Database and relaxing it with the learned potential PET-OMat"}, "values": {"refractive_index_at_long_wavelengths": 2.35, "electronic_permittivity": 5.54, "refractive_index_at_589_nm": 2.48, "refractive_index_at_589_nm_by_polarisation": {"along a": 2.53, "along b": 2.54, "along c": 2.37}, "birefringence_at_long_wavelengths": 0.147, "birefringence_at_589_nm": 0.171, "abbe_number": null, "onset_of_direct_absorption_at_1_per_μm_eV": 3.57, "onset_above_band_gap_eV": 1.06, "onset_of_direct_absorption_at_10_per_μm_eV": 3.7, "direct_absorption_at_589_nm_per_μm": 0, "efficiency_of_an_ideal_solar_cell_0.5_μm_thick_by_direct_absorption_percent": 0.7}, "ground_state": {"method": "r²SCAN", "program": "dft", "energy_above_hull_meV_per_atom": 20, "magnetic_order": "none"}, "notes_on_the_results": {"notes": ["Every transition is moved up by 0.54 eV, which makes the least direct gap 3.50 eV, as in HSE06. The band gap in HSE06 is 2.50 eV, and without phonons nothing is absorbed between the two.", "The transition across r²SCAN's least direct gap, at the zone-boundary point k = (0.5, 0, 0), is forbidden or nearly so: its Kane energy 2|p|²/m is under 0.01 eV. The first transition at that point whose mean Kane energy is 1 eV or more lies 0.10 eV higher.", "Some polarisation reaches 1 per μm at 3.55 eV, and at 3.64 eV all of them do, a spread of 0.09 eV. By axis, it is first reached at 3.55 eV along a, 3.64 eV along b and 3.56 eV along c.", "Up to 11 eV, the mean ε₂, smoothed by 0.1 eV, has peaks of 6.1 at 4.4 eV, 11 at 6.1 eV and 3.9 at 10.4 eV.", "The mean index rises by 0.1038 from 656 to 486 nm, for an Abbe number of 14.2, which doesn't count, since with phonons the crystal would absorb some of that light across its indirect gap.", "Sunlight (AM1.5G) offers 6.2 mA/cm² above the band gap of 2.50 eV, of which a film 500 nm thick on a mirror, with no reflection at its front, absorbs 0.4 by direct transitions. With only the radiative loss of a perfect absorber with that gap, a film's efficiency would be 0.7%. With so indirect a gap a real film also absorbs with a phonon's help, as silicon does, and could be far more efficient.", "Spin–orbit coupling, which is left out, narrows the least direct gap by 0.08 eV, and may move the onsets by as much."]}, "run_times": {"this_property": ["HSE06 single point with band energies (10 atoms, 75 k-points, bands at 8 k-points): 14 s on 16 vCPUs (AMD EPYC).", "r²SCAN single point with independent-particle optics (10 atoms, 120 k-points, 60-point k-mesh for the optics, 79 bands, k·p interpolation between the k-points): 26 s on 4 vCPUs (AMD EPYC).", "r²SCAN single point with independent-particle optics (10 atoms, 120 k-points, 1 k-point for the optics, 18 empty bands): 9 s on 4 vCPUs (AMD EPYC).", "Together these used 6.1 vCPU-minutes."]}}